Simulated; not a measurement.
{"formula": "RbMn2PuBr8", "space_group": "P-3", "property": "effective masses", "method": {"name": "r²SCAN+U+rVV10 without spin–orbit coupling or phonons, as the bare bands' conductivity masses, averaged over each edge's carriers at 300 K", "program": "The DFT code and BoltzTraP2 26.3.1"}, "notes": ["A carrier's mass is the harmonic mean over directions.", "The distance to the next band is the least at one k-point, among the states within 0.1 eV of the edge.", "The masses are averaged over magnetic domains.", "The moments are held in their order, which a real crystal may have lost at 300 K. Another order, even of nearly the same energy, can halve or double a heavy mass.", "Values are capped at 50 mₑ. A heavier mass is only rough, and the interpolation's noise can make it far too light.", "These masses can depend strongly on the U, and with the same U two codes differed by a quarter in one of our tests. Real carriers in such a crystal may hop as small polarons, which are left out.", "In reality an actinide's 5f bands are much changed by spin–orbit coupling and by correlation, which are left out, so the figures for any edge that is made of them are only a rough guide.", "The remaining notes are on the crystal's structure and ground state.", "A partly filled 5f shell has several states in r²SCAN, and a calculation can end in one that is up to 0.1 eV per atom above the lowest, with another gap and another ranking of the magnetic orders.", "r²SCAN puts the filled 5f levels of plutonium too high and the empty ones too low, so the real gap may be much wider than r²SCAN's, as it was by 1.5 to 2 eV in our tests of three dioxides.", "With spin–orbit coupling a gap in r²SCAN+U+rVV10 is usually too narrow, so it needn't be nearer the real one than the gap without.", "r²SCAN+U+rVV10 can choose the wrong magnetic order, or give one to a crystal that really has none."], "caution": "Some of these results are doubtful; see the notes after them.", "structure": {"cell": {"a": 6.816, "c": 10.015}, "sites": [["Rb", "1a", 0, 0, 0], ["Mn", "2d", "1/3", "2/3", 0.2379], ["Pu", "1b", 0, 0, 0.5], ["Br", "2d", "1/3", "2/3", -0.0041], ["Br", "6g", 0.0213, 0.3414, 0.6767]], "relaxed_in": "r²SCAN+U+rVV10 (U = 1.7 eV on Mn)", "starting_structure": "a calculated one from the Alexandria database"}, "values": {"electron_mass_mₑ": "over 50", "electron_masses_by_direction_mₑ": {"in the ab plane": "over 50", "along c": "over 50"}, "electron_density_of_states_mass_mₑ": 17, "effective_density_of_conduction_states_at_300_K_per_cm3": 1.7e+21, "distance_to_the_next_conduction_band_of_its_spin_eV": 0.02, "hole_mass_mₑ": "over 50", "hole_masses_by_direction_mₑ": {"in the ab plane": "over 50", "along c": "over 50"}, "hole_density_of_states_mass_mₑ": 19, "effective_density_of_valence_states_at_300_K_per_cm3": 2.1e+21, "distance_to_the_next_valence_band_of_its_spin_eV": 0.19}, "ground_state": {"method": "r²SCAN+U+rVV10", "program": "dft", "energy_above_hull_meV_per_atom": 97, "magnetic_order": "antiferromagnetic", "kind_of_order_is_decided_in_this_method": false}, "notes_on_the_results": {"notes": ["Electrons: 110 mₑ in the ab plane and 160 along c, with a harmonic mean of 120. Their density-of-states mass, with all bands and valleys, is 16.6 mₑ. At the edge's own wavevector, the next band of its spin lies 0.05 eV higher. Among the states within 0.1 eV of the edge, that vertical distance falls to about 0.02 eV.", "Holes: 2100 mₑ in the ab plane and 6000 along c, with a harmonic mean of 2700. Their density-of-states mass, with all bands and valleys, is 19.3 mₑ. At the edge's own wavevector, the next band of its spin lies 0.19 eV lower. Among the states within 0.1 eV of the edge, that vertical distance is no smaller.", "The gap of these bands, 1.02 eV, is well under HSE06's, 3.20, so their edges may be other states than the real ones, or have other shapes.", "The magnetic cell is twice as large as the crystal's primitive cell. That folds the bands, so the next band can be the same one, brought from another wavevector.", "The remaining notes are on the crystal's structure and ground state.", "The ground state's moments on plutonium are the spins alone, without the orbital moments that spin–orbit coupling brings. The real moments on plutonium, and their order, may be quite different, or they may vanish.", "In its magnetic order, a distortion strains the crystal by up to 0.2% and shifts atoms by up to 0.01 Å, which is averaged out in the structure that is given."], "on_the_method": {"known_error": "We have no test on magnets or on bands as narrow as its electrons' and holes', whose masses depend strongly on the functional and the U, and whose real carriers often hop as small polarons."}}, "run_times": {"this_property": ["r²SCAN+U+rVV10 single point with band energies, 4 runs (24 atoms, 72 k-points, spin-polarised): from 6.5 min (bands at 37 k-points) to 11 min (bands at 32 k-points) on 16 vCPUs, summing to 34 min.", "BoltzTraP2, band interpolation and Boltzmann transport (24 atoms, 10 bands, 37 irreducible k-points): 2 s on 4 vCPUs (AMD EPYC).", "Together these used 9.1 vCPU-hours."]}}